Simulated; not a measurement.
{"formula": "C5H9Cl4FeN2", "space_group": "P2_1", "property": "magnetic ordering temperature, exchange couplings and magnons", "method": {"name": "r²SCAN+rVV10 fit to collinear orders' energies, with a classical Monte Carlo", "program": "The DFT code and UppASD 6.0.2", "known_error": "On insulators in our tests, it came within a quarter of the measured ordering temperature for 8 of 17, and was mostly too high."}, "notes": ["These values belong to the calculated collinear order, which may well not be the real one, and another order would have others.", "The couplings are from the energies of collinear orders, with the relaxed crystal held. 17 runs were made, in cells of up to 84 atoms. The k-meshes have 8 to 16 points.", "The model leaves out anisotropy, which can hold a collinear order against a small gain.", "The Curie–Weiss temperature is much rougher than an ordering temperature, and can have the wrong sign where couplings compete.", "A coupling's neighbours are the number of such pairs that an atom of its first site has, on average.", "With the same couplings, quantum spins S would have mean-field and Curie–Weiss temperatures (S + 1)/S times as large as these classical ones.", "For Cr, Mn, Fe and Ni, r²SCAN's couplings are about 1.2 to 2.2 times too strong (judging by Alaei et al., arXiv:2504.15764). Classical spins order too low, which partly hides that in the temperature.", "The remaining notes are on the crystal's structure and ground state.", "Without a U, the gap in r²SCAN+rVV10 of a compound with moments on an open d shell can be several times too narrow.", "r²SCAN+rVV10 can choose the wrong magnetic order, or give one to a crystal that really has none."], "caution": "Some of these results are doubtful; see the notes after them.", "values": {"neel_temperature_K": 4.0, "mean_field_temperature_K": 10, "curie_weiss_temperature_K": -6.3, "model_keeps_the_order": false, "magnon_bandwidth_meV": null, "mean_spins_with_what_they_induce_μB": {"Fe": 5.0}, "chief_couplings": [{"pair": "Fe–Fe", "distance_Å": 6.17, "neighbours": 2, "spins": "parallel", "J_meV": 0.26}, {"pair": "Fe–Fe", "distance_Å": 8.17, "neighbours": 2, "spins": "opposed", "J_meV": 0.0}, {"pair": "Fe–Fe", "distance_Å": 8.2, "neighbours": 2, "spins": "opposed", "J_meV": -1.05}, {"pair": "Fe–Fe", "distance_Å": 8.2, "neighbours": 2, "spins": "opposed", "J_meV": -0.01}, {"pair": "Fe–Fe", "distance_Å": 8.22, "neighbours": 2, "spins": "opposed", "J_meV": 0.0}, {"pair": "Fe–Fe", "distance_Å": 8.93, "neighbours": 2, "spins": "parallel", "J_meV": -0.01}]}, "structure": {"cell": {"a": 6.169, "b": 13.748, "c": 6.452, "beta": 90.01}, "sites": [["N", "2a", 0.0994, 0, 0.1212], ["N", "2a", 0.0636, 0.3975, 0.0793], ["H", "2a", -0.1652, 0.5188, 0.5629], ["H", "2a", 0.0139, 0.1136, 0.3185], ["H", "2a", 0.1823, 0.8852, 0.6864], ["H", "2a", 0.2696, 0.3529, 0.3179], ["H", "2a", 0.1592, 0.2578, 0.1618], ["H", "2a", 0.2971, 0.1008, 0.2673], ["H", "2a", 0.2154, 0.4448, 0.797], ["H", "2a", 0.388, 0.0197, 0.9412], ["H", "2a", 0.3676, 0.3329, 0.0616], ["Fe", "2a", 0.2526, 0.6926, 0.2473], ["C", "2a", 0.1463, 0.0625, 0.2976], ["C", "2a", 0.1321, 0.9186, 0.8297], ["C", "2a", 0.0803, 0.4473, 0.9029], ["C", "2a", 0.2344, -0.0167, 0.956], ["C", "2a", 0.2257, 0.331, 0.1613], ["Cl", "2a", 0.0982, 0.2079, 0.7137], ["Cl", "2a", 0.3278, 0.6771, 0.9148], ["Cl", "2a", 0.4058, 0.8269, 0.3644], ["Cl", "2a", 0.3584, 0.5589, 0.4062]], "relaxed_in": "r²SCAN+rVV10", "starting_structure": "a measured one from the Crystallography Open Database"}, "ground_state": {"method": "r²SCAN+rVV10", "program": "dft", "energy_above_hull_meV_per_atom": 176, "magnetic_order": "antiferromagnetic"}, "notes_on_the_results": {"notes": ["They are fitted to E = −Σ J e·e over pairs of unit vectors, so a positive J favours parallel spins. There are 7 couplings, out to 8.9 Å, which take in those of longer bonds. Of the couplings, 1 is too small to tell from none, and taken as none. The fit has no separate term for one bond within that reach, at 8.93 Å, so its coupling is either missing or taken in by others. The fit misses the energies by 0.00 meV per spin, where those energies span 2.7 meV per spin.", "All of one atom's couplings add up to: Fe +2.62 meV. In such a sum each counts as positive where it favours this order. In the model, parallel spins lie 2.1 meV per spin above this order, with the structure held.", "Cooled in UppASD, the model ends in another collinear order, under 0.01 meV per spin below this order. That gain is 0.3% of the cooled state's energy. In that state the Fe–Fe pairs at 8.20 Å that are opposed in this order have a mean cosine of 0.00, and the Fe–Fe pairs at 8.93 Å that are parallel in this order have a mean cosine of −1.00.", "In a classical Monte Carlo (UppASD) the cooled state orders at 4.0 K, against 10 K in mean field. That state isn't the collinear order that was calculated, but is nearly level with it and has no net moment either, so its temperatures are taken for the crystal's. In one direction its order has next to no stiffness, since its layers or chains are hardly coupled or since couplings cancel, and a lone layer or chain of such spins never quite orders. So the Monte Carlo's figure is only an estimate: the temperature at which the order spreads across the finite sample that was simulated, or across one of its layers. Whether and where the real crystal orders would depend on its anisotropy and on quantum fluctuations, which are left out.", "The remaining notes are on the crystal's structure and ground state.", "The crystal's relaxation moved far from the starting structure.", "Its volume ends 9% smaller than in the measured structure from which it began. The calculation leaves out thermal and zero-point expansion."]}, "run_times": {"this_property": ["r²SCAN+rVV10 single point, 17 runs (spin-polarised): from 22 s (42 atoms, 16 k-points) to 44 s (84 atoms, 8 k-points) on 16 vCPUs (Intel Xeon), summing to 9.3 min.", "UppASD, classical Heisenberg Monte Carlo temperature scan with the model's ground state (2 spins and 12 couplings per cell, supercells of some thousands of spins): 52 s on 16 vCPUs (AMD EPYC).", "Together these used 2.7 vCPU-hours."]}}